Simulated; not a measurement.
{"formula": "YMnGe", "space_group": "Pnma", "property": "magnetic moments under pressure", "method": {"name": "r²SCAN, from cells of slightly less and more volume with the shape and atoms relaxed, at 0 K", "program": "dft", "known_error": "In our tests of r²SCAN on three strongly magnetic metals, the net moment's fall with pressure was within 12% of the measured one in two of them, but three times too small in YFe₂, and in 29 crystals whose d ln m/d ln V was 1 or more, another meta-GGA found no magnetic order in half, and typically differed by a factor of two in the rest."}, "notes": ["r²SCAN can give V, Cr or Mn moments that are too large, or that the real metal lacks, and may then make it far too soft. In one test, on ten metals in which a third or more of the atoms were of those elements and had at least 1 μB, three bulk moduli were 24 to 43% below the measured ones, and the rest within 18%.", "The remaining notes are on the crystal's structure and ground state.", "A real form can lie above another if it is made at high pressure or temperature. DFT can also misrank two forms, as r²SCAN puts rutile above anatase, and hcp Co above bcc.", "A non-collinear magnetic order, of which none was calculated, may be lower.", "r²SCAN can give a metal moments that are too large, or that the real one lacks, and can choose the wrong order.", "r²SCAN's large moments on Mn made several metals' volumes over 5% too large in our tests."], "caution": "The crystal's structure or ground state is in some doubt; see the notes after the results.", "structure": {"cell": {"a": 7.102, "b": 4.136, "c": 8.177}, "sites": [["Y", "4c", 0.0235, 0.25, 0.1753], ["Mn", "4c", 0.1389, 0.25, 0.5582], ["Ge", "4c", 0.2742, 0.25, 0.8797]], "relaxed_in": "r²SCAN", "starting_structure": "a measured one from the Crystallography Open Database"}, "values": {"log_moment_slope_with_log_volume": 0.51, "hydrostatic_bulk_modulus_GPa": 81.5}, "ground_state": {"method": "r²SCAN", "program": "dft", "energy_above_hull_meV_per_atom": 12, "magnetic_order": "antiferromagnetic"}, "notes_on_the_results": {"notes": ["With 2% less and more volume (steps of 0.02 in ln V), and the shape and atoms relaxed, in the same magnetic order, the pressure changes by +1.70 and −1.56 GPa, which is a bulk modulus of 81.5 GPa. Each 1% of volume changes a by 0.30%, b by 0.28% and c by 0.42%.", "The integral of the spin density's size, which is 1.54 μB per atom, changes by −1.04% when squeezed and by +1.00% when stretched, so d ln m/d ln V is 0.51.", "The remaining notes are on the crystal's structure and ground state.", "The crystal lies 12 meV per atom above another structure of this formula, one built by analogy with a form of YMnSi, in space group P4/nmm.", "In its magnetic order, a distortion strains the crystal by up to 0.3% and shifts atoms by up to 0.01 Å, which is averaged out in the structure that is given."]}, "run_times": {"this_property": ["r²SCAN relaxation in a fixed cell, 7 runs (24 atoms, 180 k-points, spin-polarised): from 43 s (1 step) to 1.8 min (4 steps) on 16 vCPUs (AMD EPYC), summing to 11 min."]}}